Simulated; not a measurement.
{"formula": "Ti3PdZn2", "space_group": "Pmmm", "property": "magnetic ordering temperature, exchange couplings and magnons", "method": {"name": "r²SCAN linear response, with a classical Monte Carlo", "program": "The DFT code and UppASD 6.0.2"}, "notes": ["These values belong to the calculated collinear order, which may well not be the real one, and another order would have others.", "The spins are turned slightly, with all the electrons free to relax, and the energy is mapped on E = −Σ J e·e over pairs of unit vectors, so a positive J favours parallel spins.", "The Curie–Weiss temperature is much rougher than an ordering temperature, and can have the wrong sign where couplings compete.", "A coupling's neighbours are the number of such pairs that an atom of its first site has, on average.", "An element's sites are numbered as they come in the structure.", "The remaining notes are on the crystal's structure and ground state.", "r²SCAN can give a metal moments that are too large, or that the real one lacks, and can choose the wrong order."], "caution": "Some of these results are doubtful; see the notes after them.", "structure": {"cell": {"a": 2.809, "b": 3.895, "c": 8.441}, "sites": [["Ti", "1a", 0, 0, 0], ["Ti", "2q", 0, 0, 0.3326], ["Pd", "1h", 0.5, 0.5, 0.5], ["Zn", "2t", 0.5, 0.5, 0.1675]], "relaxed_in": "r²SCAN", "starting_structure": "a calculated one from the Alexandria database"}, "values": {"neel_temperature_K": 162, "mean_field_temperature_K": 306, "curie_weiss_temperature_K": 249, "model_keeps_the_order": true, "magnon_bandwidth_meV": 433, "fastest_magnon_speed_km_per_s": 12, "slowest_magnon_speed_km_per_s": 7.0, "mean_spins_with_what_they_induce_μB": {"Ti1": 0.92, "Ti2": 0.89}, "chief_couplings": [{"pair": "Ti1–Ti2", "distance_Å": 2.81, "neighbours": 2, "spins": "parallel", "J_meV": 19.6}, {"pair": "Ti1–Ti2", "distance_Å": 3.97, "neighbours": 4, "spins": "parallel", "J_meV": -4.0}, {"pair": "Ti1–Ti2", "distance_Å": 4.8, "neighbours": 4, "spins": "opposed", "J_meV": -3.1}, {"pair": "Ti1–Ti1", "distance_Å": 2.81, "neighbours": 2, "spins": "parallel", "J_meV": 23.9}, {"pair": "Ti1–Ti1", "distance_Å": 3.9, "neighbours": 2, "spins": "opposed", "J_meV": 2.0}, {"pair": "Ti2–Ti2", "distance_Å": 2.81, "neighbours": 2, "spins": "parallel", "J_meV": 23.8}, {"pair": "Ti2–Ti2", "distance_Å": 2.83, "neighbours": 1, "spins": "parallel", "J_meV": 24.6}, {"pair": "Ti2–Ti2", "distance_Å": 3.9, "neighbours": 2, "spins": "opposed", "J_meV": 2.7}, {"pair": "Ti2–Ti2", "distance_Å": 4.81, "neighbours": 6, "spins": "opposed", "J_meV": -2.6}]}, "ground_state": {"method": "r²SCAN", "program": "dft", "energy_above_hull_meV_per_atom": 26, "magnetic_order": "antiferromagnetic"}, "notes_on_the_results": {"notes": ["In this calculation it is a metal.", "All of one atom's couplings add up to: Ti1 +80.9, Ti2 +78.3 meV. In such a sum each counts as positive where it favours this order. The model fades them out between 12 and 24 Å, and each sum is of the faded ones, though the chief couplings are given whole. In the model, parallel spins lie 7.4 meV per spin above this order, with the structure held.", "In the model this order is stable against every small turn, so no spiral, canting or other order lies lower.", "Moments this small change their size as they turn, which the model leaves out, so the temperatures may be wrong by a factor of two or more. Couplings that oppose this order cancel 42% of those that favour it. The Monte Carlo's figure is sensitive to errors in that share.", "The magnons are from linear spin-wave theory without anisotropy. The higher magnons would be broadened by the electrons' spin flips. The model holds these small moments at a fixed size, so its magnons may be far off.", "The response is on a k-mesh of 500 points, with a smearing of 0.1 eV.", "A metal's distant couplings converge slowly. In our test on 142 metals of up to 16 atoms, by the force theorem, a k-mesh 1.5 times as fine, with the couplings faded out by 36 Å, changed the mean-field temperature by a median 1%. It changed those stiffnesses and magnon speeds that we would give as values by a median 3%, and one in ten by over 14%, and it reversed the order's stability against small turns in 9 of the metals.", "The remaining notes are on the crystal's structure and ground state.", "The crystal's relaxation began in space group P4/mmm with 6 atoms in the primitive cell, and didn't keep that symmetry."]}, "run_times": {"this_property": ["r²SCAN single point (12 atoms, 90 k-points, spin-polarised, light settings): 22 s on 4 vCPUs (Intel Xeon).", "r²SCAN single point with exchange couplings (12 atoms, 500 k-points, spin-polarised): 28 min on 16 vCPUs (Intel Xeon).", "UppASD, classical Heisenberg Monte Carlo temperature scan with the model's ground state and spin waves (6 spins and 5,628 couplings per cell, supercells of some thousands of spins): 7.9 min on 4 vCPUs (AMD EPYC).", "Together these used 8.1 vCPU-hours."]}}